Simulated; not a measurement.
{"formula": "RbLaCuO3", "space_group": "C2/m", "property": "relaxed structure and formation energy", "method": {"name": "r²SCAN+U (U = 3 eV on Cu)", "program": "dft", "known_error": "On oxides, oxysalts and halides of mono- and divalent Cu in our tests, each left out of the fit of its elements' energies, it missed measured formation enthalpies by 0.02 eV per atom on average. Its competing phases and elements may have used any of our builds. Put on one zero, their energies agreed within 0.13 meV per atom in nine of ten, but about one magnetic run in fifty ended in another state."}, "notes": ["A learned potential took the relaxation's first steps, and DFT finished it. No distortion of lower symmetry was looked for, except any that an order of spins or orbitals brings, so the crystal may be unstable against one.", "The hull is built from a list of measured and predicted phases of these elements, in the same method. Most of those were relaxed by a learned potential and then loosely by DFT, which in a few left the potential's cell as it was.", "The energies of the metals with a U, and of O₂, F₂ and Cl₂, each have a shift that is fitted to measured formation enthalpies.", "A label such as O1 counts that element's sites, in the structure's order.", "The formation energy is relative to bcc Rb, double hcp La, Cu's fitted energy and O₂'s fitted energy.", "Our list of phases has no other structure of this formula, so none was compared.", "Its gap is called direct or indirect in the zone of the magnetic cell, which is twice as large as the crystal's primitive cell and folds its bands.", "In our tests on ten oxides and oxychlorides of divalent Cu, the gap in r²SCAN with a U missed measured ones by 0.4 eV on average, and was from 1.0 too narrow to 0.4 too wide.", "r²SCAN+U can choose the wrong magnetic order, or give one to a crystal that really has none."], "caution": "Some of these results are doubtful; see the notes after them.", "structure": {"cell": {"a": 13.347, "b": 3.961, "c": 7.696, "beta": 105.28}, "sites": [["Rb", "4i", 0.1403, 0, 0.0626], ["La", "4i", 0.1503, 0, 0.5806], ["Cu", "4i", 0.4913, 0, 0.7072], ["O", "4i", 0.0084, 0, 0.3056], ["O", "4i", 0.3386, 0, 0.6287], ["O", "4i", 0.3586, 0, 0.2326]], "relaxed_in": "r²SCAN+U (U = 3 eV on Cu)", "before_relaxation": {"source": "a calculated one from the Alexandria database", "space_group": "C2/m", "cell": {"a": 13.299, "b": 4.015, "c": 7.786, "beta": 105.17}, "sites": [["Rb", "4i", 0.1403, 0, 0.0626], ["La", "4i", 0.1495, 0, 0.579], ["Cu", "4i", 0.4909, 0, 0.7019], ["O", "4i", 0.0083, 0, 0.3058], ["O", "4i", 0.3382, 0, 0.6276], ["O", "4i", 0.3587, 0, 0.236]]}}, "values": {"formation_energy_eV_per_atom": -2.243, "energy_above_hull_meV_per_atom": 0, "band_gap_eV": 1.74, "gap_is_direct": false, "least_direct_gap_eV": 1.79, "density_g_per_cm3": 5.68, "volume_Å3_per_atom": 16.35, "magnetic_order": "antiferromagnetic", "kind_of_order_is_decided_in_this_method": true, "net_moment_μB_per_formula_unit": 0.0, "dimensions_of_bonding": 3, "is_polar": false, "nearest_neighbours_Å": {"Cu–O": 1.93, "La–O": 2.44, "Rb–O": 2.86}, "neighbours": {"Rb": "7 O at 2.86 to 3.05 Å", "La": "7 O at 2.44 to 2.58 Å", "Cu": "4 O (1 at 1.93, 1 at 1.97 and 2 at 1.98 Å) [CuO₄ square]", "O1": "2 Cu at 1.98 Å (174° apart), 2 La at 2.44 and 2.50 Å and 2 Rb at 2.89 and 3.00 Å", "O2": "1 Cu at 1.97 Å, 3 La (1 at 2.44 and 2 at 2.58 Å) and 2 Rb at 3.05 Å", "O3": "1 Cu at 1.93 Å, 2 La at 2.47 Å and 3 Rb (1 at 2.86 and 2 at 3.02 Å)"}, "shortest_distances_of_other_pairs_Å": {"La–Cu": 3.19, "Cu–Cu": 3.26, "Rb–Cu": 3.43, "Rb–Rb": 3.61, "Rb–La": 3.75, "La–La": 3.78}, "lowest_mixture_of_other_formulas": [{"formula": "Rb4Cu3O6", "space_group": "C2/m", "share_of_atoms": 0.361, "formation_energy_eV_per_atom": -1.186, "structure_is_by_analogy": true}, {"formula": "La2O3", "space_group": "P-3m1", "share_of_atoms": 0.278, "formation_energy_eV_per_atom": -3.771, "structure_is_from": "the Materials Project"}, {"formula": "La2CuO4", "space_group": "I4/mmm", "share_of_atoms": 0.194, "formation_energy_eV_per_atom": -2.946, "structure_is_from": "the Materials Project"}, {"formula": "RbCuO", "space_group": "I4/mmm", "share_of_atoms": 0.167, "formation_energy_eV_per_atom": -1.12, "structure_is_from": "the Materials Project"}], "energy_above_that_mixture_meV_per_atom": -7}, "notes_on_the_results": {"notes": ["Through its 7 O, La shares edges with 5 La and 4 Cu, and a corner with 1 Cu. Through its 4 O, Cu shares edges with 4 La, and corners with 1 La and 2 Cu (Cu–O–Cu 174°). That count leaves out Rb.", "The relaxed crystal is itself among the listed phases, one from Alexandria.", "Occupations of the d shells' natural orbitals, out of 1 for each spin, with U = 3 eV on Cu: Cu, majority 1.00 × 3, 0.98, 0.97 and minority 1.00 × 3, 0.96, 0.49.", "The electrons with a U may settle in several states, and this is the lowest that a search found in this cell."]}, "run_times": {"relaxation_and_ground_state": ["The learned potential PET-MAD, first guess at the structure, which DFT may not use (12 atoms): 11 s on 4 vCPUs (Intel Xeon).", "r²SCAN+U single point, 5 runs (12 atoms): from 14 s (60 k-points, spin-polarised) to 30 s (144 k-points, light settings) on 4 vCPUs (Intel Xeon), summing to 1.9 min.", "r²SCAN+U single point, 21 runs (spin-polarised): from 8 s (24 atoms, 80 k-points, light settings) to 42 s (12 atoms, 540 k-points) on 16 vCPUs, summing to 6.9 min.", "r²SCAN+U search for the lowest filling of the orbitals, 3 runs (spin-polarised, light settings): from 11 s to 46 s (both of those: 12 atoms, 16 k-points) on 4 vCPUs (Intel Xeon), summing to 91 s.", "r²SCAN+U relaxation, 4 runs (spin-polarised): from 23 s (24 atoms, 24 k-points, 5 steps) to 33 s (12 atoms, 200 k-points, 6 steps) on 16 vCPUs, summing to 1.9 min.", "r²SCAN+U single point with band energies, 2 runs (24 atoms, 120 k-points, spin-polarised): 37 s (bands at 126 k-points) and 72 s (bands at 44 k-points) on 16 vCPUs.", "Together these used 3.1 vCPU-hours."]}}